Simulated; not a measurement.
{"property": "core-level binding energies and their shifts (XPS)", "surface": "α-cristobalite SiO₂(101) with 4.9 F per nm²", "species": "CF2 (difluorocarbene), after a reaction on the surface. It has become CF3 (with F from the slab, bonded to the surface's Si). Within the slab 1 Si–F bond opened.", "structure_from": "r²SCAN+rVV10 in our DFT code relaxed it, after a search with a learned potential. That search was for the whole adsorbate and met this product on the way, so other products may lie lower, and the barrier to it wasn't calculated. In that functional it lies at -0.87 eV from the clean slab and the free adsorbate.", "series": ["Core levels of the products of the adsorption of CF2 on fluorinated crystalline oxides, changing the oxide", "Core levels of the products of the adsorption of CF2 on fluorinated SiO₂, changing its form and face", "Core levels of the products of the adsorption of CF2 on α-cristobalite SiO₂(101), changing how the surface is ended"], "slab": "The slab was cut from the bulk crystal, with two sheets of tetrahedra. Its lowest layers are held at the bulk's places, and their cut bonds are capped with H. Its top was annealed with the learned potential PET-MAD-S 1.6, and r²SCAN+rVV10 then chose among several forms. Here its cell has 56 O, 32 Si, 8 H, 10 F and C in all, on 1.63 nm², which makes 0.61 of the added species per nm².", "definition": "A binding energy is the energy that takes one electron out of that atom's core shell, with the other electrons relaxed and the nuclei held, as in the main line of an X-ray photoelectron spectrum (XPS). It counts from the clean face's vacuum level, with the substrate's own lines held where they are on the clean face, as spectra are aligned in practice. A measured spectrum counts from the sample's Fermi level, and so lies several eV lower, so it's the distances between the lines here, the substrate's included, that compare with one. A shift is this line less the other, so that a positive one is a higher binding energy. Its initial-state part is the change in the depth of the shell's Kohn–Sham level without a hole, and its final-state part is the rest, which is negative where the hole is better screened. Satellites, multiplets and vibrations are left out.", "method": "Plane-wave PAW DFT in VASP 6.6.1, in r²SCAN, HSE06 and PBEsol, all on that one structure, with a cutoff of 450 eV, real-space projectors, Gaussian smearing of 0.05 eV, the Γ point, and the Coulomb kernel cut off across the vacuum. The PAW files are O, Si_GW, H, F and C. Each energy is the difference of two self-consistent total energies, with and without the hole (ΔSCF). The hole is spherical and has no spin, and the rest of the core is frozen. The runs have no spin. The electron leaves the slab. Our own classical correction turns the thin slab, with a hole in every cell, into a thick solid with one hole. It treats the hole as a charge in a layered dielectric (after Komsa and Pasquarello, Phys. Rev. Lett. 110, 095505, 2013), whose permittivity is the slab's own answer to a field in r²SCAN. With a hole the bands' fillings are held, with few or no empty bands, so VASP's warnings of too few bands and of their order are expected. The energy is minimised until a step gains under 3 meV, or for at most 16 steps (twice, if those still gain over 30), in PBEsol from the ground state's orbitals, and then in each other functional from the last one's. That aims at the state which grows out of the ground state, though where the hole pulls an empty level down, electrons can drift into it. Charges are Bader's, from critic2, and count the hole's own. They're only a rough guide to a shift, since a hole makes its atom's basin swell, and the border between two atoms of one element moves easily. So a species' gain of Bader electrons overstates what the hole draws from the slab, most of all where its atom is bonded to the surface. A bond here is a distance within about 0.4 Å of the sum of two covalent radii.", "scale": "The calculation gives only differences, so each functional is made to match one measured line of each element, which no shift depends on: C 1s at 290.84 eV in CH4 gas (as given by Wang and Chong, 2025); F 1s at 694.31 eV in HF gas (as given by Beach, 1985); Si 2p3/2 at 107.1 eV in SiH4 gas (our estimate from the 107.3 eV that Ozaki et al., 2016 give for Si 2p, which we take for the doublet's centre); O 1s at 539.9 eV in H2O gas (as given by Ozaki et al., 2016).", "known_errors": "Our lab check was on OH, water and small molecules on oxides, half of them on TiO₂. r²SCAN missed 14 measured shifts between two lines of one element in one sample by 0.30 eV on average, or 11% of their mean size (HSE06 by 0.31 eV and PBEsol by 0.29 eV), and by 1.1 at most, and had the right sign in 14 of the 14 of 0.2 eV or more. It missed 4 distances between lines of unlike elements by 0.34 eV on average, or 0.16% (HSE06 by 0.26 eV and PBEsol by 0.53 eV), and by 0.5 at most. That met our own marks. It had no case like this one, with such a species on this sort of substrate, so these values' errors may be larger. On the molecules by which we chose the PAW files, r²SCAN's shifts differed on average from those of all-electron PySCF, whose whole core relaxes, by 0.05 eV for C (1%; 10 molecules; 0.03 eV in the final-state part alone), 0.03 eV for F (3%; 8 molecules; 0.01 eV in the final-state part alone), 0.18 eV for Si (7%; 6 molecules; 0.11 eV in the final-state part alone) and 0.03 eV for O (2%; 8 molecules; 0.05 eV in the final-state part alone). In tests on a few insulators and semiconductors, a line moved by 0.03 eV on average and 0.16 at most with the holes twice as far apart, at the same coverage (21 holes, in PBEsol); by 0.03 eV on average and 0.10 at most with a thicker slab (9 holes, in PBEsol); by 0.01 eV on average and 0.08 at most with a finer k-mesh (15 holes, in PBEsol); by 0.03 eV on average and 0.13 at most with a cutoff of 600 eV and exact projectors (9 holes, in r²SCAN). Between our thin slabs of one compound, the distance of the substrate's own lines from each other varies by up to about 0.4 eV (0.7 in SrTiO₃). No shift of a surface species from a free molecule was checked against measurements, and such a one also has the error of the face's vacuum level. The lines are for this coverage, and include the field of the species in the other cells. In three PBEsol tests outside metals, a quarter of the coverage moved a line by 0.14 to 0.37 eV, or 14 to 27% of the species' change to the vacuum level. A line also depends on its structure: bonds 0.02 Å shorter moved one molecule's Hf 4f by 0.22 eV.", "substrate": {"about": "Its own lines are of a hole on one atom near the clean slab's middle, which is only 4 Å under its outermost atoms, moved by their initial-state shifts to the mean of that element's atoms there.", "binding_energy_eV": {"Si 2p3/2": {"r²SCAN": 109.78, "HSE06": 109.84, "PBEsol": 109.51}, "O 1s": {"r²SCAN": 538.98, "HSE06": 538.97, "PBEsol": 538.93}}, "electronic_permittivity_in_the_slab's_middle_in_r²SCAN": 2.2, "change_of_the_vacuum_level_from_the_clean_face's_in_r²SCAN_eV": 0.09}, "lines": [{"line": "C 1s", "atom": "C1", "which_is": "C in CF2, bonded to 2 F, and to F and Si of the surface", "atoms_like_it_with_itself": 1, "bond_lengths_ang": {"F": [1.35, 1.35], "surface F": [1.36], "surface Si": [1.91]}, "height_over_the_clean_face's_outermost_heavy_atom_ang": 0.3, "binding_energy_eV": {"r²SCAN": 297.59, "HSE06": 297.84, "PBEsol": 297.43}, "shifts": [{"from": "free CF2's C bonded to 2 F", "eV": {"r²SCAN": -0.61, "HSE06": -0.73, "PBEsol": -0.68}, "initial-state_part_in_r²SCAN_eV": 1.44, "final-state_part_in_r²SCAN_eV": -2.05}], "in_r²SCAN": {"bader_charge_without_and_with_the_hole_e": [1.25, 0.69], "species'_gain_of_bader_electrons_with_the_hole": 0.64, "correction_for_the_hole's_images_already_included_eV": 2.09}}, {"line": "F 1s", "atom": "F2", "which_is": "F in CF2, bonded to C", "atoms_like_it_with_itself": 2, "bond_lengths_ang": {"C": [1.35]}, "height_over_the_clean_face's_outermost_heavy_atom_ang": 0.7, "binding_energy_eV": {"r²SCAN": 693.67, "HSE06": 693.7, "PBEsol": 693.64}, "shifts": [{"from": "free CF2's F bonded to C", "eV": {"r²SCAN": -1.82, "HSE06": -1.77, "PBEsol": -1.89}, "initial-state_part_in_r²SCAN_eV": -0.78, "final-state_part_in_r²SCAN_eV": -1.04}], "in_r²SCAN": {"bader_charge_without_and_with_the_hole_e": [-0.66, 0.07], "species'_gain_of_bader_electrons_with_the_hole": 0.22, "correction_for_the_hole's_images_already_included_eV": 2.14}}, {"line": "Si 2p3/2", "atom": "Si3", "which_is": "surface Si bonded to 3 O, and to C of the species", "atoms_like_it_with_itself": 1, "bond_lengths_ang": {"O": [1.61, 1.61, 1.62], "species C": [1.91]}, "height_over_the_clean_face's_outermost_heavy_atom_ang": -1.4, "binding_energy_eV": {"r²SCAN": 109.39, "HSE06": 109.49, "PBEsol": 109.14}, "shifts": [{"from": "the substrate's own line", "eV": {"r²SCAN": -0.39, "HSE06": -0.35, "PBEsol": -0.36}, "initial-state_part_in_r²SCAN_eV": -0.27, "final-state_part_in_r²SCAN_eV": -0.12}], "in_r²SCAN": {"bader_charge_without_and_with_the_hole_e": [3.14, 3.06], "correction_for_the_hole's_images_already_included_eV": 1.95}}, {"line": "F 1s", "atom": "F4", "which_is": "surface F bonded to C of the species", "atoms_like_it_with_itself": 1, "bond_lengths_ang": {"species C": [1.36]}, "height_over_the_clean_face's_outermost_heavy_atom_ang": 0.3, "binding_energy_eV": {"r²SCAN": 693.62, "HSE06": 693.64, "PBEsol": 693.58}, "in_r²SCAN": {"bader_charge_without_and_with_the_hole_e": [-0.65, 0.07], "correction_for_the_hole's_images_already_included_eV": 2.11}}], "agreement_of_the_functionals": {"shifts_whose_sign_they_agree_on": 3, "shifts_whose_sign_they_disagree_on": 0, "their_mean_span": "0.10 eV, or 10% of the shifts' mean size"}, "clean_face's_top_atoms'_binding_energies_in_r²SCAN_eV": ["F bonded to Si, 0.0 Å deep: 693.33", "Si bonded to F and 3 O, 1.4 Å deep: 110.02", "Si bonded to 4 O, 2.4 Å deep: 109.81", "F bonded to Si, 0.5 Å deep: 693.37", "Si bonded to F and 3 O, 1.9 Å deep: 110.06", "Si bonded to 4 O, 2.9 Å deep: 109.77"], "structure": {"about": "In Å, with z along the outward normal. The atoms with lines are numbered, and the rest of the species and the slab's nearest atoms follow.", "cell_ang": [[12.857, 0.0, 0.0], [-2.052, 12.692, 0.0], [0.0, 0.0, 20.0]], "atoms": ["C1 0.00 0.00 0.00", "F2 1.11 -0.65 0.42", "Si3 0.23 0.72 -1.75", "F4 -1.01 -0.90 0.01", "F -0.29 0.94 0.92", "O -1.09 1.56 -2.15", "O 1.53 1.67 -1.70", "O 0.39 -0.50 -2.80", "F -3.70 -0.46 -0.77", "Si 2.52 2.44 -2.72", "Si -2.31 1.52 -3.21", "Si 1.44 -1.65 -3.21", "F 0.13 -3.64 -0.76", "O 2.65 -1.61 -2.16", "O -2.77 -2.36 -2.28", "O 1.90 2.28 -4.21", "Si -3.67 -1.03 -2.23"]}, "run_times": ["the ground state of a slab in VASP, in PBEsol and then r²SCAN and then HSE06, with its answer to a field (107 atoms): 1,293 s on 16 vCPUs (Intel Xeon).", "a core hole of a slab in VASP, in PBEsol and then r²SCAN and then HSE06, 4 runs (107 atoms): 485 to 1,025 s each on 16 vCPUs (AMD EPYC, Intel Xeon)."]}